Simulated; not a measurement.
{"title": "Next cycle's ligand exchange, on β-Si₃N₄(0001) with 6.0 NH₂ and 6.0 NH per nm²: first BCl₃ binds at N–H and loses Cl as HCl; then NH₃ replaces the grafted group's Cl with NH₂, releasing HCl (twice); and in this step AlCl₃ monomer binds at the grafted group's N–H and loses Cl as HCl", "sort": "next cycle's ligand exchange", "process": "Steps of this sort occur in a precursor's half-cycle of atomic layer deposition. These molecules and this surface are one of many combinations that were calculated for comparison, and need not be a working process.", "equation": "B–N–H* + AlCl₃ → B–N–AlCl₂* + HCl", "notation": "A star marks what is bound to the surface. The atoms before a grafted atom count the surface's hydrogens that its ligands have taken, and it may be bonded to more. AlCl₃ arrives as a monomer. Such compounds can form dimers or chains, and the energies leave out what it takes to part those.", "surface": "β-Si₃N₄(0001) with 6.0 NH₂ and 6.0 NH per nm², carrying the product of N–H* + BCl₃ → N–BCl₂* + HCl, and then of N–BCl₂* + NH₃ → N–BCl(NH₂)* + HCl, and then of N–BCl(NH₂)* + NH₃ → N–B(NH₂)₂* + HCl. Its B atom is bonded to one NH of the face's own", "molecules": ["BCl₃, boron trichloride", "NH₃, ammonia", "AlCl₃, aluminium trichloride", "HCl, hydrogen chloride"], "series": [{"series": "on β-Si₃N₄(0001) with 6.0 NH₂ and 6.0 NH per nm²: first BCl₃ binds at N–H and loses Cl as HCl; then NH₃ replaces the grafted group's Cl with NH₂, releasing HCl (twice); and in this step MCl₃ binds at the grafted group's N–H and loses Cl as HCl", "what_changes": "the central atom M", "here": "Al (monomer)"}, {"series": "on β-Si₃N₄(0001) with 6.0 NH₂ and 6.0 NH per nm²: first BCl₃ binds at N–H and loses Cl as HCl; then NH₃ replaces the grafted group's Cl with NH₂, releasing HCl (twice); and in this step AlL₃ binds at the grafted group's N–H and loses L as HL", "what_changes": "the ligand L", "here": "Cl (monomer)"}, {"series": "on β-Si₃N₄(0001) with 6.0 NH₂ and 6.0 NH per nm², at a grafted M–NH₂: AlCl₃ monomer binds at N–H and loses Cl as HCl", "what_changes": "the hydroxide or amide that is grafted beneath", "here": "B(NH₂)₂"}], "method": {"slab": "The slab was cut from the bulk crystal, with five atomic planes. Its lowest layers are held at the bulk's places, and their cut bonds are capped with H. Its top was annealed with the learned potential PET-MAD-S 1.6, and r²SCAN+rVV10 then chose among several forms. The cell has r²SCAN+rVV10's own lattice constants. The crystal's own narrow channels run straight through the slab, to its held back. For this record DFT relaxed all but the 60 held atoms of the slab's 165 (BSi₄₅N₇₁H₄₈), in a periodic cell of 13.16 by 13.16 Å at 120° (1.50 nm²) that is 27.5 Å high. Any DFT that went into making the slab beforehand, as for its lattice constants, was done in our DFT code, another plane-wave PAW code.", "dft": "Plane-wave PAW DFT in VASP 6.6.1, with a cutoff of 500 eV, the Γ point alone, Gaussian smearing of 0.01 eV and a dipole correction. Each gas is one molecule in a box, at the same cutoff. The PAW datasets are VASP's Al, B_GW, Cl_h, H_GW, N_GW_new and Si, whose projectors are applied in real space on slabs. Structures were converged on r²SCAN+rVV10's own forces, to 0.03 eV/Å unless a doubt says otherwise, by our optimiser, in which a learned potential only chooses the next point. Each energy is then a single point from a fresh start, with its total moment held at a whole number. Where a closed shell on a slab had orbitals that polarise easily, or a narrow gap, a start with opposed moments was tried too, and a triplet if that won, if the gap was narrow or, in r²SCAN+rVV10, if one atom had filled and empty levels close together. A molecule with a small gap was tried at other total moments. Other methods began from r²SCAN+rVV10's moments, and on a slab kept an open shell's total. The lowest state is given, and that search can miss a lower one. The values in HSE06-D3(BJ), rev-vdW-DF2 and RPBE are such single points on r²SCAN+rVV10's structures, and not those methods' own minima or saddles. RPBE has no dispersion term, so can put a state that dispersion binds, as it does a large adsorbed molecule, far too high. Short launches in RPBE start each run, seed its spins, and print the charges of r²SCAN+rVV10's orbitals, which they then hold still. Their energies and forces, of which VASP can warn, aren't used.", "search": "Paths were searched with the potential PET-MAD (PET-MAD-S 1.6, learned from r²SCAN without spin), with D3(BJ) added. From 16 choices of reacting atoms it relaxed 224 poses with the bonds half made, tried to climb from 32 of them to saddles, and drove the bonds from 20 other starts, and found 42 paths, repeats included. The choices were of these sorts: at an NH₂ bonded to one B, with that group's own hydrogen; at an NH₂ bonded to one B, with the proton brought to an NH₂ bonded to one B; at an NH₂ bonded to one B, with the proton brought to an NH bonded to one B and one Si; at an NH₂ bonded to one B, with the proton brought to an NH₂ bonded to one Si; at an NH₂ bonded to one B, with the proton brought to an NH bonded to two Si. A second learned potential made 175 further searches for saddles and relaxed 200 poses of the adsorbed gas. 7 of the lowest paths were then tried in DFT. The record gives one that runs downhill from the gas if there is one, and otherwise the lowest, preferring those without side reactions. Each saddle has a negative curvature in DFT, and was followed down on both sides. A lower path, or another reaction altogether, may exist. Any barrier between the gas and the path's start wasn't searched for in DFT.", "zero_point_terms": "They are harmonic, from the vibrations of 8 atoms at and around the reacting bonds, with all the others held. Each is for r²SCAN+rVV10's own states, and needn't suit a method whose value is between others. DFT's are from central differences of 0.03 Å, which soften the turning of an X–H, so that a free H₂'s or HF's reads up to about 200i cm⁻¹. "}, "known_errors": ["This sort of step missed our check against measurements. Against 4 measured apparent activation energies, of silanes with silica's OH and of water with Al–CH₃, with zero-point terms added, r²SCAN+rVV10 was off by 0.27 eV on average (31% of their mean size), and too low in 2. On the same structures the error was 0.26 eV (30%) in HSE06-D3(BJ), 0.28 eV (33%) in rev-vdW-DF2, 0.48 eV (56%) in RPBE. Of 5 differences over 0.3 eV between those cases, r²SCAN+rVV10 had the right sign in 3, and was off by 0.45 eV (55%) on average. One reference was measured in supercritical CO₂, and one is our slope through two measured rates. No barrier of a metal precursor, or on a nitride, was checked. As a rough test of energies, one molecule's ligand exchanges in r²SCAN+rVV10 released this share of a whole cycle's measured heat, which includes the film's condensation: 72% for Al₂O₃. These checks, and any counts of repeated searches, are from calculations in our DFT code, another code. On our DFT code's structures for 81 cases, VASP's barriers and energies differed from that code's by a mean 0.016 eV in r²SCAN+rVV10 (1.4% of their mean size), by 0.009 eV or less in HSE06-D3(BJ) and RPBE (under 1%), and by 0.031 eV in rev-vdW-DF2 (3%). In the 38 quickest of 64 cases that were repeated whole, r²SCAN+rVV10's values differed by a median 0.013 eV (1%). But three of those searches ended with another path or site, and had values up to fourfold, or 1.5 eV, apart.", "In 97 random steps of this kind, searched with one potential, a second search with twice the tries found a path more than 0.1 eV lower, or one with no barrier, in 16, where barriers averaged 0.9 eV. Three slower ones hadn't ended, and neither search can find a mechanism that wasn't among its routes.", "In our DFT code, a finer k-mesh moved barriers and reaction energies by under 0.01 eV on average (under 1%), and by 0.17 eV at most.", "Energies are electronic ones, extrapolated to no smearing, with no zero-point, thermal or entropy terms and no spin–orbit coupling. They hold for this slab and coverage, and the slab's size wasn't varied for this case."], "reacting_bonds": {"site_and_mechanism": "at an NH₂ bonded to one B, with that group's own hydrogen", "bonds_to_form": ["Al166–N160"], "bonds_to_break": ["N160–H161", "Al166–Cl168"], "pairs_that_the_search_drew_together": ["H161–Cl168"]}, "outcome": "One saddle was found on the path. The path's largest rise is from the adsorbed complex to the products apart.", "values": [{"quantity": "barrier", "definition": "The energy of the saddle less that of the adsorbed complex. The path itself starts 0.07 eV above the latter, and no barrier between those two was calculated.", "eV": {"r²SCAN+rVV10": 0.81, "HSE06-D3(BJ)": 0.82, "rev-vdW-DF2": 0.76, "RPBE": 0.54}, "agreement": "The slab's 3 methods with dispersion span 0.06 eV, or 7% of r²SCAN+rVV10's value.", "zero_point_term_to_add_eV": {"r²SCAN+rVV10": -0.15}}, {"quantity": "saddle's energy from the gas", "definition": "The energy of the saddle less that of the reactants apart. It's negative where the saddle lies below the gas's level.", "eV": {"r²SCAN+rVV10": -1.46, "HSE06-D3(BJ)": -1.53, "rev-vdW-DF2": -1.29, "RPBE": -0.34}, "agreement": "The slab's 3 methods with dispersion agree on the sign, and span 0.24 eV, or 16% of r²SCAN+rVV10's value. RPBE, without dispersion, has the same sign as r²SCAN+rVV10.", "zero_point_term_to_add_eV": {"r²SCAN+rVV10": -0.07}}, {"quantity": "reverse barrier", "definition": "The energy of the saddle less that of the path's end.", "eV": {"r²SCAN+rVV10": 0.01, "HSE06-D3(BJ)": 0.02, "rev-vdW-DF2": 0.03, "RPBE": 0.05}, "agreement": "The slab's 3 methods with dispersion span 0.02 eV.", "zero_point_term_to_add_eV": {"r²SCAN+rVV10": -0.01}}, {"quantity": "largest rise", "definition": "Each method's own largest rise from one state to a later one, between the reactants and the products, among the states that it calculated. In r²SCAN+rVV10 it's from the adsorbed complex to the products apart.", "eV": {"r²SCAN+rVV10": 1.26, "HSE06-D3(BJ)": 1.25, "rev-vdW-DF2": 1.17, "RPBE": 0.71}, "agreement": "The slab's 3 methods with dispersion span 0.09 eV, or 7% of r²SCAN+rVV10's value.", "zero_point_term_to_add_eV": {"r²SCAN+rVV10": -0.19}}, {"quantity": "adsorption energy", "definition": "The energy of the adsorbed complex less that of the reactants apart. It's negative where the gas binds, before it reacts. Only places near the reacting sites were searched.", "eV": {"r²SCAN+rVV10": -2.27, "HSE06-D3(BJ)": -2.35, "rev-vdW-DF2": -2.05, "RPBE": -0.88}, "agreement": "The slab's 3 methods with dispersion agree on the sign, and span 0.30 eV, or 13% of r²SCAN+rVV10's value. RPBE, without dispersion, has the same sign as r²SCAN+rVV10.", "zero_point_term_to_add_eV": {"r²SCAN+rVV10": 0.07}}, {"quantity": "reaction energy", "definition": "The energy of the products apart less that of the reactants apart. It's negative where the step releases energy. The surface after was relaxed from this path's end, and may not be in its lowest form.", "eV": {"r²SCAN+rVV10": -1.01, "HSE06-D3(BJ)": -1.1, "rev-vdW-DF2": -0.88, "RPBE": -0.17}, "agreement": "The slab's 3 methods with dispersion agree on the sign, and span 0.22 eV, or 22% of r²SCAN+rVV10's value. RPBE, without dispersion, has the same sign as r²SCAN+rVV10.", "zero_point_term_to_add_eV": {"r²SCAN+rVV10": -0.11}}, {"quantity": "reaction energy before anything leaves", "definition": "The energy of the path's end less that of the reactants apart.", "eV": {"r²SCAN+rVV10": -1.48, "HSE06-D3(BJ)": -1.55, "rev-vdW-DF2": -1.32, "RPBE": -0.39}, "agreement": "The slab's 3 methods with dispersion agree on the sign, and span 0.23 eV, or 16% of r²SCAN+rVV10's value. RPBE, without dispersion, has the same sign as r²SCAN+rVV10.", "zero_point_term_to_add_eV": {"r²SCAN+rVV10": -0.07}}, {"quantity": "desorption energy of what leaves", "definition": "The energy of the products apart less that of the path's end. It includes the surface's relaxation afterwards, and no barrier to it was searched for.", "eV": {"r²SCAN+rVV10": 0.47, "HSE06-D3(BJ)": 0.45, "rev-vdW-DF2": 0.44, "RPBE": 0.22}, "agreement": "The slab's 3 methods with dispersion agree on the sign, and span 0.03 eV, or 6% of r²SCAN+rVV10's value. RPBE, without dispersion, has the same sign as r²SCAN+rVV10.", "zero_point_term_to_add_eV": {"r²SCAN+rVV10": -0.04}}], "rate_constants": {"about": "log₁₀ of rates in s⁻¹ over one saddle at one site, by harmonic transition-state theory. Each takes its method's energies, and r²SCAN+rVV10's quantum vibrations of the atoms that the zero-point terms cover, with those under 50 cm⁻¹ raised to that. The spread is that of the methods with dispersion. It isn't the whole error, since tunnelling, other paths, anharmonic motion and the other atoms' entropy are left out. None is given where a barrier is too low for the theory, or from a molecule that the method binds by under 3kT. They haven't been checked against measurements, and aren't rates of growth or etching.", "tables": [{"of": "From the adsorbed complex over the saddle. The molecule can desorb instead, so this doesn't rank gases by how readily they react. The products lie above this saddle, so the whole step can be far slower.", "rates": [{"celsius": 100, "log10_per_second": {"r²SCAN+rVV10": 3.9, "HSE06-D3(BJ)": 3.8, "rev-vdW-DF2": 4.6, "RPBE": 7.5}, "spread_in_decades": 0.8}, {"celsius": 200, "log10_per_second": {"r²SCAN+rVV10": 5.8, "HSE06-D3(BJ)": 5.7, "rev-vdW-DF2": 6.4, "RPBE": 8.7}, "spread_in_decades": 0.7}, {"celsius": 300, "log10_per_second": {"r²SCAN+rVV10": 7.1, "HSE06-D3(BJ)": 7.0, "rev-vdW-DF2": 7.5, "RPBE": 9.4}, "spread_in_decades": 0.5}, {"celsius": 400, "log10_per_second": {"r²SCAN+rVV10": 8.0, "HSE06-D3(BJ)": 7.9, "rev-vdW-DF2": 8.3, "RPBE": 10.0}, "spread_in_decades": 0.4}]}]}, "notes": ["A separate search over sites and conformers found no product of this equation alone that lies more than 0.05 eV below this path's.", "HSE06-D3(BJ)'s exact exchange is on VASP's coarser grid (PRECFOCK = Fast). "], "states": {"about": "All of these are r²SCAN+rVV10's, unless a key names another method. An atom's number is its place in the cell, and a bonded neighbour is any atom within about 1.3 times the sum of the covalent radii, which at a saddle can be a mere contact. Energies count from the surface before the step, with any arriving gas far away. An imaginary wavenumber is from DFT's curvature along a direction that the optimiser's model gave, so its size is roughly a lower limit. Stiff vibrations are the harmonic ones above 1300 cm⁻¹, of the atoms around the reacting bonds alone. A slab's gap and edges are those of the whole thin slab at its k-points, surface states and underside included, so they aren't the material's own. Where a molecule has no bound empty level, its LUMO is a state of its box. The dipole is the whole cell's, and is positive where its positive end is on top. Bader's charges are from VASP's smooth valence density, in basins that critic2 found, and in tests lay up to 0.23 e from those of our DFT code (about 6% of Si's, and 10% of H's). ", "in_order": [{"state": "the surface before the step", "is": "a minimum", "lengths_Å": {"N160–H161": 1.0}, "stiff_vibrations_per_cm": [1578, 3557, 3680], "bonded_neighbours_Å": {"N160": "H161 1.00, H162 1.01, B159 1.43", "H161": "N160 1.00"}, "bader_charges_e": {"N160": -1.67, "H161": 0.45}, "gap_eV": {"r²SCAN+rVV10": 3.73, "HSE06-D3(BJ)": 4.17}, "band_edges_from_the_vacuum_eV": {"r²SCAN+rVV10": {"highest_filled": -4.3, "lowest_empty": -0.56}, "HSE06-D3(BJ)": {"highest_filled": -4.92, "lowest_empty": -0.75}}, "dipole_e_Å": 0.71}, {"state": "the arriving gas", "is": "a molecule of AlCl₃", "lengths_Å": {"Al166–Cl168": 2.06}, "bonded_neighbours_Å": {"Al166": "Cl169 2.06, Cl168 2.06, Cl167 2.06", "Cl168": "Al166 2.06"}, "bader_charges_e": {"Al166": 2.36, "Cl168": -0.79}, "homo_lumo_gap_eV": {"r²SCAN+rVV10": 6.52, "HSE06-D3(BJ)": 7.16}}, {"state": "the adsorbed complex", "is": "a minimum off the path, the lowest that was found with the gas whole, which may lie at another site", "energy_eV": -2.27, "lengths_Å": {"Al166–Cl168": 2.27, "Al166–N142": 1.95, "Al166–N160": 2.17}, "stiff_vibrations_per_cm": [1303, 1569, 3439, 3512], "bonded_neighbours_Å": {"N142": "H146 1.03, H148 1.03, Si89 1.78, Al166 1.95", "N160": "H162 1.02, H161 1.02, B159 1.50, Al166 2.17", "Al166": "N142 1.95, N160 2.17, Cl169 2.18, Cl167 2.21, Cl168 2.27", "Cl168": "Al166 2.27"}, "bader_charges_e": {"N142": -1.79, "N160": -1.68, "Al166": 2.42, "Cl168": -0.83, "sum over the atoms from the gas": -0.06}, "gap_eV": {"r²SCAN+rVV10": 4.35, "HSE06-D3(BJ)": 4.98}, "dipole_e_Å": -0.56, "other_bonds_since_the_reactants": "N142–Al166 formed"}, {"state": "the path's start", "is": "a minimum", "energy_eV": -2.2, "lengths_Å": {"Al166–N160": 1.99, "N160–H161": 1.02, "Al166–Cl168": 2.23, "H161–Cl168": 2.48}, "other_bonds_since_the_reactants": "N142–Al166 formed"}, {"state": "the saddle", "is": "a saddle", "energy_eV": -1.46, "lengths_Å": {"Al166–N160": 1.86, "N160–H161": 1.26, "Al166–Cl168": 3.51, "H161–Cl168": 1.59}, "angles_deg": {"H161–N160–Al166": 97, "Cl168–Al166–N160": 54}, "stiff_vibrations_per_cm": [1301, 1376, 3474], "bonded_neighbours_Å": {"N160": "H162 1.02, H161 1.26, B159 1.48, Al166 1.86", "H161": "N160 1.26, Cl168 1.59", "Al166": "N160 1.86, N142 1.95, Cl169 2.12, Cl167 2.14", "Cl168": "H161 1.59"}, "bader_charges_e": {"N160": -1.82, "H161": 0.47, "Al166": 2.41, "Cl168": -0.69}, "gap_eV": {"r²SCAN+rVV10": 4.22, "HSE06-D3(BJ)": 4.78}, "dipole_e_Å": -1.42, "other_bonds_since_the_reactants": "N142–Al166 formed"}, {"state": "the path's end", "is": "a minimum", "energy_eV": -1.48, "lengths_Å": {"Al166–N160": 1.82, "N160–H161": 1.6, "Al166–Cl168": 3.83, "H161–Cl168": 1.38}, "stiff_vibrations_per_cm": [1734, 3484], "bonded_neighbours_Å": {"N160": "H162 1.02, B159 1.46, Al166 1.82", "H161": "Cl168 1.38", "Al166": "N160 1.82, N142 1.95, Cl169 2.12, Cl167 2.15", "Cl168": "H161 1.38"}, "bader_charges_e": {"N160": -1.88, "H161": 0.41, "Al166": 2.4, "Cl168": -0.54}, "gap_eV": {"r²SCAN+rVV10": 4.36, "HSE06-D3(BJ)": 5.0}, "dipole_e_Å": -1.03, "other_bonds_since_the_reactants": "N142–Al166 formed"}, {"state": "the surface after the step", "is": "a minimum", "lengths_Å": {"Al166–N160": 1.79}, "stiff_vibrations_per_cm": [1310, 3510], "bonded_neighbours_Å": {"N160": "H162 1.01, B159 1.43, Al166 1.79", "Al166": "N160 1.79, N142 1.96, Cl169 2.14, Cl167 2.16"}, "bader_charges_e": {"N160": -1.94, "Al166": 2.4}, "gap_eV": {"r²SCAN+rVV10": 4.25, "HSE06-D3(BJ)": 4.87}, "band_edges_from_the_vacuum_eV": {"r²SCAN+rVV10": {"highest_filled": -5.64, "lowest_empty": -1.38}, "HSE06-D3(BJ)": {"highest_filled": -6.24, "lowest_empty": -1.37}}, "dipole_e_Å": -0.4, "other_bonds_since_the_reactants": "N142–Al166 formed"}, {"state": "the leaving gas", "is": "a molecule of HCl", "lengths_Å": {"H161–Cl168": 1.28}, "stiff_vibrations_per_cm": [2977], "bonded_neighbours_Å": {"H161": "Cl168 1.28", "Cl168": "H161 1.28"}, "bader_charges_e": {"H161": 0.3, "Cl168": -0.3}, "homo_lumo_gap_eV": {"r²SCAN+rVV10": 7.79, "HSE06-D3(BJ)": 8.3}}]}, "structures": {"about": "Positions in Å of the reacting groups and the atoms that hold them, with the vacuum along +z. The slab is periodic in its plane, so two bonded atoms may be printed a cell apart. The minima and saddles are r²SCAN+rVV10's.", "the path's start": "N142 4.39 12.41 14.48; B159 2.54 9.39 15.68; N160 2.44 10.86 16.04; H161 1.93 10.94 16.92; H162 1.91 11.33 15.30; Al166 4.01 11.96 16.54; Cl167 3.12 13.98 16.66; Cl168 3.66 11.33 18.65; Cl169 6.14 11.42 16.60", "the saddle": "N142 4.40 12.48 14.42; B159 2.70 9.27 15.63; N160 2.58 10.63 16.21; H161 2.52 10.45 17.45; H162 1.70 11.05 15.92; Al166 3.91 11.94 16.23; Cl167 2.96 13.75 16.87; Cl168 2.65 10.21 19.01; Cl169 5.79 11.33 16.97", "the path's end": "N142 4.41 12.48 14.42; B159 2.76 9.29 15.59; N160 2.63 10.61 16.20; H161 2.44 10.26 17.75; H162 1.73 11.01 15.93; Al166 3.89 11.93 16.22; Cl167 2.95 13.75 16.86; Cl168 2.33 9.90 19.08; Cl169 5.76 11.36 17.06"}, "run_times": ["search for the lowest product with the learned potential PET-MAD and D3(BJ), 4 runs (163 to 169 atoms): 568 to 928 s each on 16 vCPUs (AMD EPYC).", "first guesses at the step's saddles with the learned potential PET-MAD and D3(BJ), 4 runs (163 to 169 atoms): 565 to 947 s each on 16 vCPUs (AMD EPYC).", "relaxations with a learned potential, and not DFT, 5 runs (161 to 169 atoms): 22 to 59 s each on one shared H100.", "checks of the proposed structures with the learned potential PET-MAD and D3(BJ), 5 runs (163 to 169 atoms): 46 to 713 s each on 8 vCPUs (AMD EPYC, Intel Xeon).", "r²SCAN+rVV10 relaxation in VASP, with the learned potential PET-MAD choosing the steps, 23 runs (159 to 169 atoms): 307 to 1,095 s each on 32 vCPUs (AMD EPYC, Intel Xeon).", "r²SCAN+rVV10 single point in VASP, after a rough start in RPBE, 26 runs (159 to 169 atoms): 250 to 611 s each on 32 vCPUs (AMD EPYC, Intel Xeon).", "r²SCAN+rVV10 relaxation of a molecule in VASP, with the learned potential PET-MAD choosing the steps, 4 runs (2 to 4 atoms): 61 to 182 s each on 8 vCPUs (AMD EPYC, Intel Xeon).", "r²SCAN+rVV10 single point of a molecule in VASP, after a rough start in RPBE, 4 runs (2 to 4 atoms): 79 to 120 s each on 8 vCPUs (AMD EPYC, Intel Xeon).", "search for the step's paths with the learned potential PET-MAD and D3(BJ) (169 atoms): 6,761 s on 16 vCPUs (Intel Xeon).", "searches for saddles and their ends with a learned potential, and not DFT, 3 runs (169 atoms): 20 to 293 s each on one shared H100.", "turning groups about their bonds, with no energies: 6 s on 4 vCPUs (Intel Xeon).", "r²SCAN+rVV10 search for saddles and their ends in VASP, with the learned potential PET-MAD choosing the steps (169 atoms): 13,810 s on 32 vCPUs (AMD EPYC).", "rev-vdW-DF2 single point of a molecule in VASP, after a rough start in RPBE, 2 runs (2 to 4 atoms): 28 to 35 s each on 8 vCPUs (AMD EPYC, Intel Xeon).", "RPBE single point of a molecule in VASP, after a rough start in RPBE, 2 runs (2 to 4 atoms): 21 s each on 8 vCPUs (AMD EPYC).", "HSE06-D3(BJ) single point of a molecule in VASP, after a rough start in RPBE, 2 runs (2 to 4 atoms): 29 to 35 s each on 8 vCPUs (AMD EPYC).", "rev-vdW-DF2 single point in VASP, after a rough start in RPBE, 5 runs (165 to 169 atoms): 267 to 468 s each on 16 vCPUs (AMD EPYC, Intel Xeon).", "RPBE single point in VASP, after a rough start in RPBE, 5 runs (165 to 169 atoms): 232 to 296 s each on 16 vCPUs (AMD EPYC, Intel Xeon).", "HSE06-D3(BJ) single point in VASP, after a rough start in RPBE, 5 runs (165 to 169 atoms): 462 to 710 s each on 32 vCPUs (AMD EPYC, Intel Xeon).", "r²SCAN+rVV10 force constants by finite differences in VASP, 5 runs (165 to 169 atoms): 2,595 to 8,023 s each on 32 vCPUs (AMD EPYC, Intel Xeon).", "r²SCAN+rVV10 force constants by finite differences in VASP, 2 runs (2 to 4 atoms): 269 to 658 s each on 8 vCPUs (AMD EPYC, Intel Xeon)."]}